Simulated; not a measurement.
{"formula": "AgTaP2O6(P2O7)", "space_group": "P2_12_12_1", "property": "Bader charges", "method": {"name": "r²SCAN, with Bader's analysis of the density", "program": "our DFT code", "known_error": "In our tests on over 100 crystals, our DFT code's and VASP's mean charges of an element differed by 0.01 e in the median, and by about 0.3 e at most, in perchlorates, where our DFT code's match a calculation with all the electrons."}, "notes": ["Sites are numbered by element in the order of the structure's list, and are given only where an element's atoms differ by 0.05 e or more.", "A Bader charge is not an oxidation state: in a salt it's usually smaller, and in an alloy it also counts how the atoms share the space.", "Our own script averages the atoms' charges, and gives any maximum of the density on a bond between two like atoms of a non-metal or metalloid to those atoms.", "The values leave out spin–orbit coupling.", "The remaining notes are on the crystal's structure and ground state.", "r²SCAN puts Cu's and Ag's filled d levels too high, so such a compound's gap is typically 0.8 to 1.5 eV too narrow, and can close.", "With spin–orbit coupling a gap in r²SCAN is usually too narrow, so it needn't be nearer the real one than the gap without."], "caution": "The crystal's structure or ground state is in some doubt; see the notes after the results.", "structure": {"cell": {"a": 7.098, "b": 8.304, "c": 17.458}, "sites": [["Ag", "4a", 0.2084, 0.2131, 0.4794], ["Ta", "4a", 0.2293, 0.777, 0.7144], ["P", "4a", 0.0651, 0.808, 0.4249], ["P", "4a", 0.0866, 0.3975, 0.9246], ["P", "4a", 0.0993, 0.4002, 0.6611], ["P", "4a", 0.0995, 0.8465, 0.1711], ["O", "4a", 0.0066, 0.2805, 0.9893], ["O", "4a", 0.0147, 0.8413, 0.6476], ["O", "4a", 0.0733, 0.5694, 0.9426], ["O", "4a", 0.0766, 0.3008, 0.2818], ["O", "4a", 0.0708, 0.8527, 0.0878], ["O", "4a", 0.0825, 0.8274, 0.8043], ["O", "4a", 0.1063, 0.2673, 0.1239], ["O", "4a", 0.1073, 0.4109, 0.5775], ["O", "4a", 0.1301, 0.5595, 0.7053], ["O", "4a", 0.1593, 0.9622, 0.4118], ["O", "4a", 0.1749, 0.0024, 0.2085], ["O", "4a", 0.1995, 0.6556, 0.4149], ["O", "4a", 0.2426, 0.7118, 0.1989]], "relaxed_in": "r²SCAN", "starting_structure": "a measured one from the Crystallography Open Database"}, "values": {"mean_charges_e": {"Ag": 0.81, "Ta": 3.18, "P": 3.88, "O": -1.5}, "charges_of_unlike_sites_e": {"O1": -1.6, "O2": -1.48, "O3": -1.5, "O4": -1.44, "O5": -1.5, "O6": -1.43, "O7": -1.48, "O8": -1.5, "O9": -1.45, "O10": -1.5, "O11": -1.45, "O12": -1.6, "O13": -1.6}, "mean_basin_volumes_Å3": {"Ag": 19.6, "Ta": 8.9, "P": 2.9, "O": 16.6}}, "ground_state": {"method": "r²SCAN", "program": "our DFT code", "energy_above_hull_meV_per_atom": 0, "magnetic_order": "none"}, "notes_on_the_results": {"notes": ["The remaining notes are on the crystal's structure and ground state.", "The ground state's band edges weren't searched for again with spin–orbit coupling, so its gap with that may be too wide."]}, "run_times": {"this_property": ["Our DFT code, r²SCAN single point with Bader charges (76 atoms, 48 k-points): 2.3 min on 16 vCPUs (AMD EPYC)."]}}